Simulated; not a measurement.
{"formula": "Cs3OCl", "space_group": "Pnma", "property": "electric field gradients and quadrupole couplings", "method": {"name": "r²SCAN+rVV10", "program": "dft", "known_error": "In our tests on 74 crystals, 83 quadrupole couplings of various elements lay typically 10% from the measured ones, and within 25% four times in five, though small ones can be far off."}, "notes": ["The gradients are for atoms at rest. Vzz is the tensor's principal value of largest size. A coupling is the size of eQVzz/h, for the isotope's tabulated quadrupole moment Q (Stone, IAEA, INDC(NDS)-0833, 2021). A site's number counts its element's sites in the structure's order.", "The remaining notes are on the crystal's structure and ground state.", "The gap in r²SCAN+rVV10 is typically 20 to 30% too narrow, by our tests."], "caution": "Some of these results are doubtful; see the notes after them.", "structure": {"cell": {"a": 9.389, "b": 4.379, "c": 16.178}, "sites": [["Cs", "4c", 0.0301, 0.25, 0.1006], ["Cs", "4c", 0.1714, 0.25, 0.5007], ["Cs", "4c", 0.2875, 0.25, 0.7894], ["O", "4c", 0.1639, 0.25, 0.9377], ["Cl", "4c", 0.4237, 0.25, 0.1708]], "relaxed_in": "r²SCAN+rVV10", "starting_structure": "a measured one from the Crystallography Open Database"}, "values": {"sites": {"Cs1": {"Vzz_1e21_V_per_m2": -3.7, "asymmetry": 0.77, "isotope": "133Cs", "quadrupole_coupling_size_MHz": 0.307, "highest_NQR_line_MHz": 0.062}, "Cs2": {"Vzz_1e21_V_per_m2": 13.9, "asymmetry": 0.54, "isotope": "133Cs", "quadrupole_coupling_size_MHz": 1.15, "highest_NQR_line_MHz": 0.239}, "Cs3": {"Vzz_1e21_V_per_m2": 8.08, "asymmetry": 0.3, "isotope": "133Cs", "quadrupole_coupling_size_MHz": 0.67, "highest_NQR_line_MHz": 0.142}, "O": {"Vzz_1e21_V_per_m2": 0.77, "asymmetry": 0.95, "isotope": "17O", "quadrupole_coupling_size_MHz": 0.475, "highest_NQR_line_MHz": 0.127}, "Cl": {"Vzz_1e21_V_per_m2": -0.86, "asymmetry": 0.84, "Vzz_axis": "along b", "isotope": "35Cl", "quadrupole_coupling_size_MHz": 1.71, "highest_NQR_line_MHz": 0.949}}}, "ground_state": {"method": "r²SCAN+rVV10", "program": "dft", "energy_above_hull_meV_per_atom": 0, "magnetic_order": "none"}, "notes_on_the_results": {"notes": ["By Löwdin's projections, Cl's p orbital along the axis of Vzz holds 1.83 electrons, and the two across it 1.81 each on average. These counts move charge from anions to cations, so they compare only between sites with like neighbours, and to about 0.03 electron. In our tests an imbalance of under 0.2 electron followed the gradient poorly.", "Where the asymmetry is near 1, Vzz's sign and axis say little.", "The remaining notes are on the crystal's structure and ground state.", "Learned potentials relaxed some other structures of this formula and put them higher, and DFT didn't calculate them, so one may still be lower."]}, "run_times": {"this_property": ["r²SCAN+rVV10 single point with electric field gradients (20 atoms, 72 k-points): 16 s on 16 vCPUs (AMD EPYC).", "r²SCAN+rVV10 single point (20 atoms, 72 k-points): 18 s on 16 vCPUs (AMD EPYC).", "Together these used 9.1 vCPU-minutes."]}}